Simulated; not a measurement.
{"formula": "AgInO2", "space_group": "R-3m", "property": "relaxed structure and ground state", "method": {"name": "PBEsol", "program": "dft", "in_general": "The crystal is relaxed with density functional theory in a plane-wave PAW code, using PBEsol, a GGA functional, with spin. DFT starts from a learned potential's guess (PET-MAD or PET-OMat) where that lies near the starting structure, and from the starting structure too where the guess goes far. A few collinear magnetic orders are tried wherever a moment survives, and the relaxation keeps the starting symmetry unless such an order lowers it. All this is at 0 K, for perfectly ordered crystals, without zero-point energy, spin–orbit coupling, a Hubbard U or long-range dispersion forces."}, "structure": {"cell": {"a": 3.283, "c": 18.815}, "sites": [["Ag", "3a", 0, 0, 0], ["In", "3b", 0, 0, 0.5], ["O", "6c", 0, 0, 0.1096]], "relaxed_in": "PBEsol", "starting_structure": "a measured one from the Crystallography Open Database", "before_relaxation": {"space_group": "R-3m", "cell": {"a": 3.277, "c": 18.878}, "sites": [["Ag", "3a", 0, 0, 0], ["In", "3b", 0, 0, 0.5], ["O", "6c", 0, 0, 0.11]]}}, "values": {"volume_Å3_per_atom": 14.63, "density_g_per_cm3": 7.23, "formation_energy_eV_per_atom": -1.072, "band_gap_eV": 0.26, "least_direct_gap_eV": 1.01, "magnetic_order": "none"}, "measured": ["Measured at an unlisted temperature: a = 3.277 Å and c = 18.878 Å (Köhler and Jansen, Journal of Solid State Chemistry, 1987; COD 1509397). The relaxed volume is the same. In the measured cell, the relaxed fractional coordinates put every atom within 0.01 Å of its measured place."], "notes_on_the_results": {"notes": ["Relaxed AgInO₂: space group R-3m, 4 atoms in the primitive cell, 14.63 Å³ per atom, 7.23 g/cm³", "Neighbours: Ag has 2 O at 2.06 Å (180° apart). In has 6 O at 2.18 Å [InO₆ octahedron, angles 82 to 98°]. O has 1 Ag at 2.06 Å and 3 In at 2.18 Å. The shortest Ag–Ag distance is 3.28 Å, In–In 3.28 Å and Ag–In 3.66 Å.", "Formation energy: −1.072 eV per atom, from fcc Ag (space group Fm-3m), tetragonal In (space group I4/mmm) and O₂ molecules.", "Magnetism: no moments. No lower state came from starting with parallel or opposed spins.", "Band gap (PBEsol): 0.26 eV, indirect, from a point near k = (0.13, 0.44, 1) to Γ. The least direct gap is 1.01 eV, at Γ. Here k is in the reciprocal axes of the conventional cell."]}, "run_times": {"this_calculation": ["PBEsol single point, 6 runs: from 2 s (4 atoms, 256 k-points, light settings) to 4 s (8 atoms, 128 k-points, spin-polarised, light settings) on 4 vCPUs (AMD EPYC), summing to 18 s.", "PBEsol relaxation (4 atoms, 432 k-points, 6 steps): 4 s on 4 vCPUs (AMD EPYC).", "PBEsol single point with band energies, 2 runs (4 atoms, 400 k-points): 3 s (bands at 33 k-points) and 4 s (bands at 214 k-points) on 4 vCPUs (AMD EPYC).", "Together these used 1.9 vCPU-minutes."]}}